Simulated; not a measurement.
{"material": "amorphous SiO₂/largely crystalline HfO₂ with an oxide layer of 75% Sr and 25% Mo", "family": "dipole layers between amorphous silica and largely crystalline hafnia", "design": {"dopant": "Sr", "codopant": "Mo", "share": 25}, "added_cations_1e14_per_cm2": {"Mo": 1.81, "Sr": 5.44}, "method": "Learned potentials made this structure. NEP89 quenched the two films, and PET-MAD relaxed them, and then, with every mass set to 25 u, melted the middle of the stack at 5000 K, held it at 3200 K for 4.5 ps, cooled it to 1400 K in 9 ps and then to 100 K, and relaxed it. r²SCAN at 500 eV (PAW, Γ point, dipole correction) then relaxed it for up to 12 steps, towards 0.12 eV/Å. Atoms tagged 0 stayed where the potentials put them, and those tagged 2 moved as one body. The undoped stacks' and crystalline oxides' values were calculated beforehand in the DFT code, with the same PAW files. A threshold shift is the vacuum step of a blank, which is the same stack with a layer of HfO₂, less this stack's.", "check_against_measurements": "This method missed its check: for six elements, differences between mean shifts were 0.32 V off, where 0.25 was allowed and predicting no change gives 0.44. That supports a large change's direction, and not its size. The other quantities are unchecked. No measured shift was compared for Mo. Measured with Sr alone, in other stacks: the most negative of five caps of unknown dose (Kirsch et al., Applied Physics Letters, 2008), whose shifts were 0.25 to 0.6 V in size (Sivasubramani et al., VLSI Symposium 2007).", "limits": "There is no silicon channel, gate metal or fixed charge, and the layer was put at the interface by hand. The potentials have no explicit long-range electrostatics. PET-MAD's energies favour large dipoles more than r²SCAN's do, so it probably exaggerates differences between layers. The slab's free faces can set its gap. The melt's height is fixed by an assumed volume for each oxide, which the added thickness mostly repeats.", "note": "This is one small glass. Its step scatters from glass to glass by 0.6 to 1.2 V, depending on the layer, so only the mean of many is a prediction. A state's shares are as the DFT code divides it among the atoms, and another division would give other shares.", "zero_of_the_shifts": "The blank only adds HfO₂ to HfO₂, which should shift nothing, yet its vacuum step lies 0.26 ± 0.05 V from that of the stack with no layer, for an unknown cause. So the zero of these shifts is unsure by about that much, and those from the blank were mostly more negative than the measured ones.", "threshold_shift_of_all_cells_V": {"mean": -0.851, "standard_error": 0.081, "cells": 127, "mean_from_the_stack_with_no_layer": -0.588}, "r2SCAN": {"vacuum_step_hafnia_less_silica_eV": 0.042, "slab_gap_eV": 3.054, "highest_filled_state_shares": {"Si": 0.0, "O": 0.95, "Hf": 0.05, "Sr": 0.0, "Mo": 0.0}, "lowest_empty_state_shares": {"Si": 0.01, "O": 0.42, "Hf": 0.0, "Sr": 0.02, "Mo": 0.55}, "threshold_shift_V": -1.569, "largest_force_left_eV_per_angstrom": 0.422, "dopants": {"Mo": {"effective_coordination_number": 3.79, "oxygen_bond_angstrom": 1.774, "share_of_its_oxygens_on_Si": 0.12, "share_of_its_oxygens_on_Hf": 0.12}, "Sr": {"effective_coordination_number": 5.18, "oxygen_bond_angstrom": 2.506, "share_of_its_oxygens_on_Si": 0.26, "share_of_its_oxygens_on_Hf": 0.52}}, "Si_O_Si_bridges": 44, "oxygens_on_one_Si": 8, "O_O_bonds": 0}, "structure_from_the_learned_potentials": {"cell_angstrom": [10.5, 10.5, 30.0], "elements": "Si O O O O O O O O O Si O Si O O Si Si Si O O O O Si O O O O O Si O O Si O O O Si Si O O O O O O O O Si O Si O O Si Si Si O Si Si Si Si O O Si O O Si O O O Si O O Si O O O Hf Hf Hf O O Hf Hf O O O O Hf O O O Hf O O Hf O O O Hf O O Hf Hf Hf O Hf O O O O Hf O Hf O O O Hf Hf O O O O Hf O Hf O Hf O O O O Hf O O O O O O O Hf O O O O Hf Hf O O Sr O O O Mo O Sr O Sr O Sr Mo Sr O O O O Sr", "tags": "10111111100010110000100100100100111111000100100010111111100011001100011121121111111122221112121212122121122122222111212221212212122211211121122211111111111111111111", "positions_angstrom": [[8.153, 4.069, 11.126], [1.604, 3.578, 8.843], [8.924, 1.388, 10.157], [9.474, 4.049, 10.094], [3.658, 6.22, 10.854], [8.001, 9.56, 9.885], [7.23, 0.326, 12.011], [6.433, 2.653, 17.066], [5.431, 9.304, 10.782], [5.848, 6.997, 9.205], [1.526, 3.075, 7.31], [8.261, 9.441, 5.578], [8.59, 1.295, 11.745], [1.726, 1.472, 7.244], [7.419, 8.089, 11.984], [0.578, 7.614, 13.296], [8.939, 3.014, 6.224], [4.393, 4.19, 7.252], [9.164, 0.213, 7.701], [5.529, 4.785, 6.193], [3.088, 3.404, 12.825], [5.599, 0.946, 6.407], [9.341, 0.075, 6.084], [0.961, 9.206, 13.081], [7.541, 5.536, 7.763], [2.897, 3.779, 6.646], [0.591, 3.076, 13.909], [0.413, 10.182, 5.822], [8.28, 0.438, 9.022], [1.883, 6.801, 12.709], [4.138, 5.215, 8.484], [7.196, 8.347, 6.21], [1.175, 5.282, 10.687], [8.248, 5.416, 12.112], [0.503, 10.161, 10.579], [0.728, 0.011, 12.163], [1.543, 9.267, 9.704], [8.341, 2.8, 12.234], [1.435, 9.415, 8.062], [3.192, 10.084, 6.174], [8.231, 4.339, 5.521], [9.731, 0.546, 12.62], [5.116, 2.912, 7.947], [6.744, 0.899, 8.737], [8.423, 6.826, 9.939], [7.1, 5.345, 6.203], [7.702, 2.66, 7.248], [7.386, 6.855, 8.706], [2.917, 9.861, 10.383], [7.171, 6.848, 5.523], [0.611, 3.882, 10.163], [4.341, 6.495, 9.375], [1.689, 2.682, 12.746], [6.672, 4.029, 10.595], [4.236, 9.265, 9.7], [8.507, 6.915, 11.568], [7.008, 9.412, 11.148], [1.708, 10.411, 6.806], [7.702, 8.119, 7.74], [9.097, 1.572, 5.433], [6.58, 3.84, 15.935], [8.155, 4.219, 15.718], [4.488, 10.1, 8.403], [6.295, 1.896, 7.545], [1.415, 7.734, 10.207], [1.836, 1.025, 12.736], [5.653, 8.899, 6.228], [4.717, 10.113, 6.794], [10.487, 3.394, 6.735], [0.897, 2.786, 11.293], [2.029, 6.536, 11.118], [3.666, 7.897, 8.99], [4.732, 5.964, 24.567], [1.264, 5.92, 20.925], [2.591, 4.235, 20.453], [6.171, 9.467, 23.04], [8.18, 1.074, 17.322], [5.809, 5.287, 16.478], [1.358, 0.769, 18.814], [7.638, 0.52, 20.493], [5.086, 5.926, 19.281], [4.064, 4.185, 18.736], [6.634, 2.386, 20.803], [6.376, 6.031, 20.991], [2.29, 5.966, 24.516], [0.92, 2.466, 23.035], [9.983, 9.466, 24.567], [5.056, 0.717, 22.749], [3.539, 7.056, 18.514], [5.368, 2.579, 19.091], [6.41, 7.454, 18.794], [10.305, 7.716, 22.752], [10.048, 3.569, 15.516], [5.057, 7.715, 22.754], [0.842, 7.952, 18.793], [10.306, 4.217, 22.751], [10.46, 9.712, 19.141], [2.29, 2.467, 24.508], [3.84, 2.37, 20.534], [8.836, 4.215, 24.144], [6.174, 2.466, 23.045], [7.887, 4.535, 20.465], [9.983, 5.966, 24.567], [7.531, 7.731, 20.439], [3.755, 5.931, 20.757], [5.056, 4.215, 22.753], [2.332, 0.714, 22.553], [5.879, 3.443, 14.554], [0.922, 5.967, 23.041], [2.29, 9.47, 24.514], [3.584, 4.214, 24.141], [7.541, 2.469, 24.523], [7.584, 4.212, 22.56], [3.876, 1.077, 18.317], [0.242, 2.61, 18.994], [2.33, 7.568, 20.216], [7.584, 0.722, 22.56], [1.175, 2.487, 20.872], [7.583, 7.716, 22.559], [4.731, 9.465, 24.564], [3.584, 0.714, 24.139], [6.483, 4.343, 19.096], [6.17, 5.965, 23.043], [9.182, 3.651, 19.39], [3.585, 7.714, 24.142], [7.541, 9.47, 24.514], [6.368, 9.485, 20.916], [2.334, 4.218, 22.554], [9.258, 1.079, 19.412], [8.836, 7.716, 24.143], [9.984, 2.465, 24.564], [10.305, 0.716, 22.749], [9.902, 7.388, 12.181], [1.478, 4.136, 18.797], [4.732, 2.464, 24.567], [1.612, 10.315, 16.356], [1.087, 9.595, 20.914], [2.654, 0.642, 20.435], [7.541, 5.967, 24.516], [4.086, 0.684, 15.632], [8.766, 6.26, 19.92], [2.334, 7.716, 22.558], [0.921, 9.466, 23.039], [8.837, 0.716, 24.143], [9.88, 2.212, 17.012], [3.494, 9.375, 20.171], [5.104, 4.572, 12.455], [0.158, 7.471, 14.803], [9.222, 9.797, 17.479], [2.175, 2.638, 16.407], [2.795, 1.038, 16.751], [8.852, 9.252, 20.291], [9.607, 6.653, 17.464], [7.892, 0.675, 15.466], [2.682, 5.109, 16.884], [7.829, 7.464, 15.771], [9.953, 9.773, 15.158], [6.189, 6.917, 15.547], [4.958, 9.269, 18.27], [6.63, 0.726, 18.722], [0.387, 5.007, 16.352], [5.849, 6.541, 13.896], [5.092, 8.178, 16.022], [5.944, 1.12, 14.204]]}, "structure_after_r2SCAN": {"cell_angstrom": [10.5, 10.5, 30.0], "elements": "Si O O O O O O O O O Si O Si O O Si Si Si O O O O Si O O O O O Si O O Si O O O Si Si O O O O O O O O Si O Si O O Si Si Si O Si Si Si Si O O Si O O Si O O O Si O O Si O O O Hf Hf Hf O O Hf Hf O O O O Hf O O O Hf O O Hf O O O Hf O O Hf Hf Hf O Hf O O O O Hf O Hf O O O Hf Hf O O O O Hf O Hf O Hf O O O O Hf O O O O O O O Hf O O O O Hf Hf O O Sr O O O Mo O Sr O Sr O Sr Mo Sr O O O O Sr", "tags": "10111111100010110000100100100100111111000100100010111111100011001100011121121111111122221112121212122121122122222111212221212212122211211121122211111111111111111111", "positions_angstrom": [[8.176, 4.036, 11.071], [1.604, 3.578, 8.843], [8.909, 1.389, 10.159], [9.527, 4.064, 10.097], [3.668, 6.24, 10.807], [7.991, 9.55, 9.856], [7.144, 0.358, 11.931], [6.033, 2.637, 16.671], [5.421, 9.247, 10.769], [5.848, 6.997, 9.205], [1.526, 3.075, 7.31], [8.261, 9.441, 5.578], [8.518, 1.294, 11.744], [1.726, 1.472, 7.244], [7.514, 8.141, 11.989], [0.602, 7.505, 13.311], [8.939, 3.014, 6.224], [4.393, 4.19, 7.252], [9.164, 0.213, 7.701], [5.529, 4.785, 6.193], [3.147, 3.118, 12.63], [5.599, 0.946, 6.407], [9.341, 0.075, 6.084], [0.79, 9.113, 13.104], [7.541, 5.536, 7.763], [2.897, 3.779, 6.646], [0.569, 3.041, 13.615], [0.413, 10.182, 5.822], [8.28, 0.438, 9.022], [1.959, 6.827, 12.676], [4.138, 5.215, 8.484], [7.196, 8.347, 6.21], [1.258, 5.16, 10.806], [8.155, 5.39, 12.04], [0.436, 10.023, 10.589], [0.617, -0.099, 12.179], [1.511, 9.199, 9.699], [8.376, 2.818, 12.239], [1.435, 9.415, 8.062], [3.192, 10.084, 6.174], [8.231, 4.339, 5.521], [9.638, 0.498, 12.601], [5.116, 2.912, 7.947], [6.744, 0.899, 8.737], [8.429, 6.836, 9.925], [7.1, 5.345, 6.203], [7.702, 2.66, 7.248], [7.386, 6.855, 8.706], [2.888, 9.785, 10.382], [7.171, 6.848, 5.523], [0.641, 3.828, 10.165], [4.336, 6.515, 9.337], [1.693, 2.517, 12.583], [6.756, 3.897, 10.426], [4.222, 9.244, 9.685], [8.511, 6.888, 11.556], [7.003, 9.42, 11.124], [1.708, 10.411, 6.806], [7.702, 8.119, 7.74], [9.097, 1.572, 5.433], [6.191, 3.782, 15.523], [7.738, 4.174, 15.236], [4.488, 10.1, 8.403], [6.295, 1.896, 7.545], [1.408, 7.632, 10.124], [1.798, 0.866, 12.668], [5.653, 8.899, 6.228], [4.717, 10.113, 6.794], [10.487, 3.394, 6.735], [0.941, 2.589, 11.112], [2.04, 6.497, 11.1], [3.669, 7.898, 8.909], [4.33, 6.011, 24.088], [0.848, 5.971, 20.432], [2.158, 4.287, 19.968], [5.769, 9.514, 22.562], [7.71, 1.094, 16.846], [5.434, 5.235, 16.039], [0.973, 0.797, 18.246], [7.239, 0.543, 20.03], [4.667, 5.948, 18.782], [3.614, 4.206, 18.266], [6.254, 2.436, 20.332], [5.948, 6.05, 20.5], [1.889, 6.013, 24.037], [0.519, 2.513, 22.557], [9.581, 9.513, 24.088], [4.654, 0.764, 22.271], [3.128, 7.091, 18.01], [4.91, 2.588, 18.679], [6.01, 7.457, 18.298], [9.903, 7.763, 22.274], [9.612, 3.438, 14.949], [4.656, 7.762, 22.275], [0.448, 8.006, 18.361], [9.905, 4.264, 22.272], [10.036, 9.736, 18.698], [1.889, 2.514, 24.03], [3.438, 2.477, 20.17], [8.435, 4.262, 23.666], [5.772, 2.513, 22.567], [7.437, 4.536, 19.994], [9.581, 6.013, 24.088], [7.091, 7.764, 19.972], [3.342, 5.984, 20.266], [4.655, 4.262, 22.274], [1.93, 0.761, 22.075], [5.486, 3.3, 14.181], [0.52, 6.014, 22.562], [1.889, 9.517, 24.035], [3.183, 4.261, 23.663], [7.14, 2.516, 24.044], [7.183, 4.259, 22.081], [3.431, 1.098, 18.067], [-0.224, 2.681, 18.484], [1.968, 7.613, 19.751], [7.182, 0.768, 22.082], [0.75, 2.527, 20.336], [7.182, 7.763, 22.08], [4.33, 9.512, 24.086], [3.183, 0.761, 23.66], [6.044, 4.366, 18.628], [5.769, 6.012, 22.564], [8.757, 3.844, 18.729], [3.184, 7.761, 23.664], [7.139, 9.516, 24.035], [5.96, 9.51, 20.448], [1.933, 4.265, 22.076], [8.884, 1.181, 19.036], [8.434, 7.762, 23.664], [9.583, 2.512, 24.086], [9.903, 0.762, 22.27], [9.942, 7.206, 12.175], [1.009, 4.238, 18.307], [4.33, 2.51, 24.089], [0.891, 10.484, 15.794], [0.672, 9.718, 20.428], [2.274, 0.703, 19.953], [7.14, 6.014, 24.037], [3.601, 0.22, 15.632], [8.364, 6.276, 19.631], [1.932, 7.763, 22.08], [0.52, 9.513, 22.56], [8.435, 0.762, 23.665], [9.448, 2.182, 16.508], [3.086, 9.401, 19.721], [5.062, 4.432, 12.14], [0.227, 7.264, 14.802], [8.735, 9.86, 17.114], [2.036, 2.563, 15.996], [2.206, 0.915, 16.475], [8.435, 9.276, 19.826], [9.475, 6.191, 17.468], [7.287, 0.541, 15.066], [2.285, 5.094, 16.334], [7.741, 7.268, 15.501], [9.237, 9.342, 14.879], [6.072, 6.82, 15.175], [4.549, 9.309, 17.744], [6.219, 0.734, 18.29], [-0.012, 4.749, 15.874], [5.837, 6.44, 13.501], [5.03, 8.162, 15.489], [5.142, 0.996, 13.975]]}, "run_times": ["melt and quench of 2 cells with the learned potential PET-MAD, 64 runs (164 atoms): 2,013 to 4,847 s each on 4 vCPUs (AMD EPYC, Intel Xeon).", "r²SCAN relaxation, 128 runs (164 atoms): 104 to 1,006 s each on 16 vCPUs (AMD EPYC, Intel Xeon).", "HSE06 single point, 4 runs (164 atoms): 482 to 941 s each on 16 vCPUs (AMD EPYC, Intel Xeon)."]}